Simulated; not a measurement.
{"formula": "La2O", "space_group": "P4/mmm", "property": "Bader charges", "method": {"name": "r²SCAN, with Bader's analysis of the density", "program": "our DFT code", "known_error": "In our tests on over 100 crystals, our DFT code's and VASP's mean charges of an element differed by 0.01 e in the median, and by about 0.3 e at most, in perchlorates, where our DFT code's match a calculation with all the electrons."}, "notes": ["Sites are numbered by element in the order of the structure's list, and are given only where an element's atoms differ by 0.05 e or more.", "A Bader charge is not an oxidation state: in a salt it's usually smaller, and in an alloy it also counts how the atoms share the space.", "Our own script averages the atoms' charges, and gives any maximum of the density on a bond between two like atoms of a non-metal or metalloid to those atoms.", "Electrons between the atoms, as in an electride, count as an atom's unless the density has a maximum there."], "structure": {"cell": {"a": 3.674, "c": 5.127}, "sites": [["La", "1a", 0, 0, 0], ["La", "1d", 0.5, 0.5, 0.5], ["O", "1b", 0, 0, 0.5]], "relaxed_in": "r²SCAN", "starting_structure": "a calculated one from the Alexandria database"}, "values": {"mean_charges_e": {"La": 0.73, "O": -1.47}, "charges_of_unlike_sites_e": {"La1": 0.46, "La2": 1.01}, "mean_basin_volumes_Å3": {"La": 28.1, "O": 13.0}}, "ground_state": {"method": "r²SCAN", "program": "our DFT code", "energy_above_hull_meV_per_atom": 40, "magnetic_order": "none"}, "run_times": {"this_property": ["Our DFT code, r²SCAN single point with Bader charges (3 atoms, 2,916 k-points): 14 s on 4 vCPUs (AMD EPYC)."]}}